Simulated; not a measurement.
{"formula": "MgAl2B28", "space_group": "P1", "property": "band gap", "method": {"name": "HSE06, without phonons or spin–orbit coupling, but for the values that name the coupling", "program": "dft", "known_error": "In our tests on 150 semiconductors to which it gave 1 to 4 eV, HSE06 missed the measured gap by 0.3 eV on average, and was up to about 1 eV too narrow in ionic ones."}, "notes": ["HSE06's band edges were sought on its k-mesh, at points where the ground state's bands lie at or near their edges, and where its own levels pointed to a narrower gap. So a place that symmetry doesn't fix is usually taken from those bands, and is only rough.", "Coordinates of k are in the reciprocal axes of the conventional cell."], "caution": "The crystal's structure or ground state is in some doubt; see the notes after the results.", "values": {"band_gap_eV": 1.38, "gap_type": "indirect", "valence_top_at": "near k = (0.47, −0.38, 0.21)", "conduction_bottom_at": "near k = (0.35, −0.02, 0.32)", "least_direct_gap_eV": 1.53, "least_direct_gap_at": "near k = (0.47, 0.01, −0.6)", "band_gap_with_spin_orbit_eV": 1.38}, "structure": {"cell": {"a": 7.159, "b": 7.16, "c": 10.931, "alpha": 101.39, "beta": 102.52, "gamma": 111.38}, "sites": [["Mg", "1a", -0.0048, -0.0004, -0.0035], ["Mg", "1a", 0.4899, 0.2032, 0.2805], ["Al", "1a", 0.0111, 0.6215, 0.3887], ["Al", "1a", 0.2978, 0.6463, 0.6563], ["Al", "1a", 0.7198, 0.5914, 0.125], ["Al", "1a", 0.9558, 0.2638, 0.6966], ["B", "1a", 0.0377, 0.5257, 0.1832], ["B", "1a", 0.0406, 0.3854, 0.0303], ["B", "1a", 0.041, 0.6471, 0.0556], ["B", "1a", 0.115, 0.9751, 0.3083], ["B", "1a", 0.1177, 0.2132, 0.2801], ["B", "1a", 0.123, 0.9885, 0.4757], ["B", "1a", 0.1291, 0.3705, 0.4334], ["B", "1a", 0.1327, 0.2359, 0.5525], ["B", "1a", 0.1949, 0.575, 0.8151], ["B", "1a", 0.1987, 0.807, 0.2247], ["B", "1a", 0.2, 0.3859, 0.1881], ["B", "1a", 0.207, 0.8427, 0.5659], ["B", "1a", 0.2108, 0.5757, 0.9749], ["B", "1a", 0.2277, 0.011, 0.8429], ["B", "1a", 0.2755, 0.214, 0.437], ["B", "1a", 0.2922, 0.382, 0.7179], ["B", "1a", 0.2938, 0.6489, 0.3065], ["B", "1a", 0.3032, 0.8366, 0.0924], ["B", "1a", 0.3069, 0.4189, 0.0554], ["B", "1a", 0.3073, 0.6424, 0.4668], ["B", "1a", 0.3692, 0.851, 0.8514], ["B", "1a", 0.3713, 0.9903, 0.727], ["B", "1a", 0.3823, 0.2391, 0.8052], ["B", "1a", 0.3845, 0.0118, 0.0018], ["B", "1a", 0.3902, 0.2514, 0.9717], ["B", "1a", 0.4594, 0.5778, 0.2244], ["B", "1a", 0.4628, 0.8367, 0.25], ["B", "1a", 0.4661, 0.7002, 0.094], ["B", "1a", 0.5331, 0.5186, 0.6842], ["B", "1a", 0.5377, 0.3847, 0.5287], ["B", "1a", 0.5432, 0.646, 0.5548], ["B", "1a", 0.6092, 0.9683, 0.8084], ["B", "1a", 0.6191, 0.9813, 0.9754], ["B", "1a", 0.6215, 0.2082, 0.7807], ["B", "1a", 0.6293, 0.2329, 0.0526], ["B", "1a", 0.632, 0.3712, 0.9298], ["B", "1a", 0.6926, 0.8011, 0.7245], ["B", "1a", 0.695, 0.3836, 0.6862], ["B", "1a", 0.6978, 0.5815, 0.3142], ["B", "1a", 0.7044, 0.8361, 0.0621], ["B", "1a", 0.7116, 0.579, 0.4753], ["B", "1a", 0.7253, 0.0088, 0.3413], ["B", "1a", 0.7751, 0.2102, 0.9387], ["B", "1a", 0.7873, 0.643, 0.8057], ["B", "1a", 0.7961, 0.3825, 0.2155], ["B", "1a", 0.8018, 0.4165, 0.5556], ["B", "1a", 0.802, 0.6417, 0.9642], ["B", "1a", 0.806, 0.8415, 0.5966], ["B", "1a", 0.8716, 0.8542, 0.3462], ["B", "1a", 0.8725, 0.9852, 0.2238], ["B", "1a", 0.881, 0.2345, 0.3044], ["B", "1a", 0.8837, 0.0099, 0.4992], ["B", "1a", 0.8867, 0.2468, 0.4712], ["B", "1a", 0.958, 0.5808, 0.7249], ["B", "1a", 0.9616, 0.8387, 0.751], ["B", "1a", 0.9668, 0.6983, 0.5973]], "relaxed_in": "r²SCAN", "starting_structure": "a calculated one from the Materials Project"}, "ground_state": {"method": "r²SCAN", "program": "dft", "energy_above_hull_meV_per_atom": 0, "band_gap_eV": 0.95, "magnetic_order": "none"}, "notes_on_the_results": {"notes": ["Spin–orbit coupling doesn't change the gap in r²SCAN on this structure, and so is taken not to change HSE06's.", "The remaining notes are on the crystal's structure and ground state.", "Learned potentials relaxed some other structures of this formula and put them higher, and DFT didn't calculate them, so one may still be lower."]}, "run_times": {"this_property": ["HSE06 single point with band energies (62 atoms, 36 k-points, bands at 9 k-points): 85 s on 32 vCPUs (AMD EPYC).", "r²SCAN+SOC single point with band energies (62 atoms, 24 k-points, with a search for the band edges over many further k-points): 3.0 min on 16 vCPUs (AMD EPYC).", "Together these used 94 vCPU-minutes.", "Of these, the runs added for a study of the band edges with spin–orbit coupling (methods run: r²SCAN+SOC) used 49 vCPU-minutes.", "A calculation may also rest on runs that weren't added for it."]}}